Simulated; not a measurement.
{"formula": "KZn4P3", "space_group": "R-3m", "property": "pair of antisites", "of": {"defect": "K and Zn on each other's sites", "ends_as": "another defect, in which an exchanged atom lies far from the site that it was given", "charge": 0}, "method": {"name": "r²SCAN supercell, relaxed in a fixed cell", "program": "dft", "known_error": "It wasn't checked against measurement; in our tests larger cells changed it by up to 0.52 eV, and may change it by more where the two atoms aren't neighbours or leave their sites."}, "notes": ["Two nearby atoms of unlike elements, from among K and Zn, were exchanged in a supercell of 64 atoms that repeats every 10.6 Å, and all atoms were relaxed in the fixed cell.", "Only the neutral defect was calculated, though in a crystal with a gap a charged one may cost less.", "An element's sites are numbered in the order in which the structure lists them."], "caution": "The crystal's structure or ground state is in some doubt; see the notes after the results.", "structure": {"cell": {"a": 4.015, "c": 34.23}, "sites": [["K", "3a", 0, 0, 0], ["Zn", "6c", 0, 0, 0.1964], ["Zn", "6c", 0, 0, 0.4134], ["P", "3b", 0, 0, 0.5], ["P", "6c", 0, 0, 0.265]], "relaxed_in": "r²SCAN", "starting_structure": "a measured one from the Crystallography Open Database"}, "values": {"energy_to_exchange_two_nearby_atoms_eV": 1.78}, "ground_state": {"method": "r²SCAN", "program": "dft", "energy_above_hull_meV_per_atom": 0, "magnetic_order": "none"}, "notes_on_the_results": {"notes": ["The cheapest pair is K–Zn1 (5.23 Å), whose exchange takes 1.78 eV.", "The exchanged Zn ends 1.7 Å from the site that it was given, so the energy is that of what the swap turns into, and not of a plain pair of antisites. The distances that shorten by 0.4 Å or more, to under 3.6 Å, are 1 K–Zn from 3.59 to 3.19 Å, 2 K–Zn from 4.02 to 3.28 Å, 3 P–Zn from 3.29 to 2.38 Å, 1 Zn–Zn from 3.59 to 2.56 Å, 1 P–Zn from 2.96 to 2.47 Å and 1 P–Zn from 5.19 to 3.57 Å. In all, 3 Zn and 1 P move by 0.7 to 1.7 Å.", "The crystal's gap in r²SCAN is 0.73 eV, and the swap leaves no level deep in it, and no free electrons or holes.", "One K lies 7.0 Å away, about as far as the supercell reaches, yet its bond to one Zn, which is 5.4 Å from the defect, goes from 3.59 to 3.70 Å. So the distortion may be that of the defect and its copies together, and a lone one's may differ. A learned potential (PET-OMat) gave DFT its first guesses, and found no other low minimum by pushing the atoms around this pair, leaving aside any in which it goes back. Also relaxed: K–Zn2 (5.39 Å) from a pushed guess, 0.60 eV higher; K–Zn2 (3.59 Å), 1.88 eV higher; K–Zn2 (5.39 Å) from its first guess, 1.90 eV higher.", "The remaining notes are on the crystal's structure and ground state.", "Learned potentials relaxed some other structures of this formula and put them higher, and DFT didn't calculate them, so one may still be lower.", "At its size, the gap in r²SCAN is typically 20 to 40% too narrow, by our tests, and can be under half the real one."]}, "run_times": {"this_property": ["The learned potential PET-OMat, relaxations of a supercell with an antisite pair, 2 runs (64 atoms): 51 s (1 defect position) and 57 s (2 defect positions) on 16 vCPUs (Intel Xeon).", "r²SCAN relaxation in a fixed cell, 5 runs (64 atoms, 12 k-points): from 40 s (5 steps) to 2.4 min (15 steps) on 16 vCPUs, summing to 7.6 min.", "r²SCAN relaxation in a fixed cell (64 atoms, 12 k-points, 15 steps): 8 s on one H100 GPU.", "r²SCAN single point, 12 runs: from 11 s (8 atoms, 96 k-points) to 6.7 min (64 atoms, 36 k-points) on 4 vCPUs, summing to 39 min.", "Together these used 5.1 vCPU-hours and 8 s of an H100.", "Its runs, timed or not, include those on the perfect crystal."]}}